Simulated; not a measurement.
{"series": "A free film of polar orthorhombic (Pca2₁) ZrO2 with (011) faces, 8 layers of cations thick, at its crystal's own lattice, with n × (NH3 taken up) on each face of the cell", "what_changes": "the number n", "about": "These values are gathered from the members' own records, and the series may have further members that aren't given here. A pair of members is compared in the methods that have both. The methods disagree on it if two put it in opposite orders, each by more than any stated margin, and it's otherwise too close to tell if one is within that margin. Signs are counted likewise. A percentage is null where the mean size is within the margin. Agreement between methods doesn't show that they're right.", "quantities": [{"quantity": "the film's energy over the compound's usual crystal, against free NH3 at 0 K, in meV per cation", "methods_and_checks": ["Single points, in VASP unless another code is named, on r²SCAN+rVV10 structures that the learned potential PET-MAD searched, at 0 K with static nuclei. One-shot HSE06 is HSE06's energy and levels on r²SCAN+rVV10's orbitals, without self-consistency. r²SCAN+rVV10's adsorption energies of water, with no vibrations, against 10 heats measured on oxides' powders: 39% off on average (our mark is 25%), and 10 are too large in size; the changes between them are 59% off (mark 50%), and 26 of 33 go the right way. This missed our marks. r²SCAN+rVV10's adsorption energies of water and ammonia, with no vibrations, against 6 from thermal desorption off single faces of TiO2 and MgO: 24% off on average (our mark is 25%), and 5 are too large in size; the changes between them are 40% off (mark 50%), and 6 of 6 go the right way. This met our marks. r²SCAN+rVV10's surface energies with water, against 7 measured on powders: 62% off on average (our mark is 25%), and 0 are too large in size; the changes between them are 92% off (mark 50%), and 13 of 17 go the right way. This missed our marks. A search with twice the effort, from another seed, found a lower form, by over 0.02 J/m², in 3 of 34 films with an ending or moved ions that keep their phase. The largest gain was 0.09 J/m², or 8% of their mean surface energy. The records give the forms so found, but a film with no such start may have missed as much."], "members": [{"member": "n = 1", "note": "A film that we count as having left this phase is 0.32 J/m² lower in r²SCAN+rVV10. Its faces have over 11 μC/cm² of uncancelled charge. Any faces with which it leaves its phase are passed over, so its faces needn't be those that it has at other thicknesses. The bare film that its change counts from is only metastable, 0.37 J/m² over one that has left the phase, in r²SCAN+rVV10.", "r²SCAN+rVV10": 443.4, "r²SCAN": 404.7, "PBEsol": 379.2, "LDA": 391.3, "one-shot HSE06": 390.5}, {"member": "n = 3", "note": "A film that we count as having left this phase is 0.08 J/m² lower in r²SCAN+rVV10. Its faces have over 11 μC/cm² of uncancelled charge. The bare film that its change counts from is only metastable, 0.37 J/m² over one that has left the phase, in r²SCAN+rVV10. Some of its molecules are on no cation, and its levels depend on how those are turned, so they aren't compared.", "r²SCAN+rVV10": 195.6, "r²SCAN": 199.7, "PBEsol": 166.0, "LDA": 88.8, "one-shot HSE06": 223.3}], "agreement": {"margin": 3.0, "all methods": {"on_each_member's_sign": {"agree": 2, "disagree": 0}, "on_each_pair's_order": {"agree": 1, "disagree": 0}}, "r²SCAN against r²SCAN+rVV10": {"on_each_member's_sign": {"agree": 2, "disagree": 0}, "on_each_pair's_order": {"agree": 1, "disagree": 0}, "mean_difference": -17.3, "mean_absolute_difference_as_percent_of_the_mean_size": 6.7, "mean_absolute_difference_in_changes_between_members_as_percent_of_their_mean_size": 17.3}, "PBEsol against r²SCAN+rVV10": {"on_each_member's_sign": {"agree": 2, "disagree": 0}, "on_each_pair's_order": {"agree": 1, "disagree": 0}, "mean_difference": -46.9, "mean_absolute_difference_as_percent_of_the_mean_size": 14.7, "mean_absolute_difference_in_changes_between_members_as_percent_of_their_mean_size": 14.0}, "LDA against r²SCAN+rVV10": {"on_each_member's_sign": {"agree": 2, "disagree": 0}, "on_each_pair's_order": {"agree": 1, "disagree": 0}, "mean_difference": -79.4, "mean_absolute_difference_as_percent_of_the_mean_size": 24.9, "mean_absolute_difference_in_changes_between_members_as_percent_of_their_mean_size": 22.1}, "one-shot HSE06 against r²SCAN+rVV10": {"on_each_member's_sign": {"agree": 2, "disagree": 0}, "on_each_pair's_order": {"agree": 1, "disagree": 0}, "mean_difference": -12.6, "mean_absolute_difference_as_percent_of_the_mean_size": 12.6, "mean_absolute_difference_in_changes_between_members_as_percent_of_their_mean_size": 32.5}}}, {"quantity": "the energy of the change from the bare film, against free NH3 at 0 K, in eV for each (NH3 taken up)", "methods_and_checks": ["Single points, in VASP unless another code is named, on r²SCAN+rVV10 structures that the learned potential PET-MAD searched, at 0 K with static nuclei. One-shot HSE06 is HSE06's energy and levels on r²SCAN+rVV10's orbitals, without self-consistency. r²SCAN+rVV10's adsorption energies of water, with no vibrations, against 10 heats measured on oxides' powders: 39% off on average (our mark is 25%), and 10 are too large in size; the changes between them are 59% off (mark 50%), and 26 of 33 go the right way. This missed our marks. r²SCAN+rVV10's adsorption energies of water and ammonia, with no vibrations, against 6 from thermal desorption off single faces of TiO2 and MgO: 24% off on average (our mark is 25%), and 5 are too large in size; the changes between them are 40% off (mark 50%), and 6 of 6 go the right way. This met our marks. r²SCAN+rVV10's surface energies with water, against 7 measured on powders: 62% off on average (our mark is 25%), and 0 are too large in size; the changes between them are 92% off (mark 50%), and 13 of 17 go the right way. This missed our marks. A search with twice the effort, from another seed, found a lower form, by over 0.02 J/m², in 3 of 34 films with an ending or moved ions that keep their phase. The largest gain was 0.09 J/m², or 8% of their mean surface energy. The records give the forms so found, but a film with no such start may have missed as much."], "members": [{"member": "n = 1", "note": "A film that we count as having left this phase is 0.32 J/m² lower in r²SCAN+rVV10. Its faces have over 11 μC/cm² of uncancelled charge. Any faces with which it leaves its phase are passed over, so its faces needn't be those that it has at other thicknesses. The bare film that its change counts from is only metastable, 0.37 J/m² over one that has left the phase, in r²SCAN+rVV10.", "r²SCAN+rVV10": -1.306, "r²SCAN": -1.153, "PBEsol": -1.1, "LDA": -1.445, "one-shot HSE06": -1.076}, {"member": "n = 3", "note": "A film that we count as having left this phase is 0.08 J/m² lower in r²SCAN+rVV10. Its faces have over 11 μC/cm² of uncancelled charge. The bare film that its change counts from is only metastable, 0.37 J/m² over one that has left the phase, in r²SCAN+rVV10. Some of its molecules are on no cation, and its levels depend on how those are turned, so they aren't compared.", "r²SCAN+rVV10": -1.096, "r²SCAN": -0.931, "PBEsol": -0.935, "LDA": -1.288, "one-shot HSE06": -0.804}], "agreement": {"margin": 0.03, "all methods": {"on_each_member's_sign": {"agree": 2, "disagree": 0}, "on_each_pair's_order": {"agree": 1, "disagree": 0}}, "r²SCAN against r²SCAN+rVV10": {"on_each_member's_sign": {"agree": 2, "disagree": 0}, "on_each_pair's_order": {"agree": 1, "disagree": 0}, "mean_difference": 0.159, "mean_absolute_difference_as_percent_of_the_mean_size": 13.2, "mean_absolute_difference_in_changes_between_members_as_percent_of_their_mean_size": 5.7}, "PBEsol against r²SCAN+rVV10": {"on_each_member's_sign": {"agree": 2, "disagree": 0}, "on_each_pair's_order": {"agree": 1, "disagree": 0}, "mean_difference": 0.183, "mean_absolute_difference_as_percent_of_the_mean_size": 15.3, "mean_absolute_difference_in_changes_between_members_as_percent_of_their_mean_size": 21.4}, "LDA against r²SCAN+rVV10": {"on_each_member's_sign": {"agree": 2, "disagree": 0}, "on_each_pair's_order": {"agree": 1, "disagree": 0}, "mean_difference": -0.165, "mean_absolute_difference_as_percent_of_the_mean_size": 13.8, "mean_absolute_difference_in_changes_between_members_as_percent_of_their_mean_size": 25.2}, "one-shot HSE06 against r²SCAN+rVV10": {"on_each_member's_sign": {"agree": 2, "disagree": 0}, "on_each_pair's_order": {"agree": 1, "disagree": 0}, "mean_difference": 0.261, "mean_absolute_difference_as_percent_of_the_mean_size": 21.7, "mean_absolute_difference_in_changes_between_members_as_percent_of_their_mean_size": 29.5}}}, {"quantity": "the polar shift in the film's middle, as a percentage of the crystal's", "methods_and_checks": ["Single points, in VASP unless another code is named, on r²SCAN+rVV10 structures that the learned potential PET-MAD searched, at 0 K with static nuclei. One-shot HSE06 is HSE06's energy and levels on r²SCAN+rVV10's orbitals, without self-consistency. It hasn't been checked against measurements. A search with twice the effort, from another seed, found a lower form, by over 0.02 J/m², in 3 of 34 films with an ending or moved ions that keep their phase. The largest gain was 0.09 J/m², or 8% of their mean surface energy. The records give the forms so found, but a film with no such start may have missed as much. With hydrogen on the faces, the levels depend on which of several nearly tied arrangements is lowest. In 33 of our first 94 watered films with several forms, those within 0.1 eV of each other differed by over 0.5 eV in the vacuum's step, and by up to 1.9 eV, or 30% of an ionisation energy."], "members": [{"member": "n = 1", "note": "A film that we count as having left this phase is 0.32 J/m² lower in r²SCAN+rVV10. Its faces have over 11 μC/cm² of uncancelled charge. Any faces with which it leaves its phase are passed over, so its faces needn't be those that it has at other thicknesses. The bare film that its change counts from is only metastable, 0.37 J/m² over one that has left the phase, in r²SCAN+rVV10.", "r²SCAN+rVV10": 61.0}, {"member": "n = 3", "note": "A film that we count as having left this phase is 0.08 J/m² lower in r²SCAN+rVV10. Its faces have over 11 μC/cm² of uncancelled charge. The bare film that its change counts from is only metastable, 0.37 J/m² over one that has left the phase, in r²SCAN+rVV10. Some of its molecules are on no cation, and its levels depend on how those are turned, so they aren't compared.", "r²SCAN+rVV10": 62.0}]}]}